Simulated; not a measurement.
{"formula": "Y5ScN6", "space_group": "C2/m", "property": "band gap", "method": {"name": "HSE06, without phonons or spin–orbit coupling, but for the values that name the coupling", "program": "dft", "known_error": "In our tests on 150 semiconductors to which it gave 1 to 4 eV, HSE06 missed the measured gap by 0.3 eV on average, and was up to about 1 eV too narrow in ionic ones."}, "notes": ["Coordinates of k are in the reciprocal axes of the conventional cell."], "structure": {"cell": {"a": 5.923, "b": 10.26, "c": 5.92, "beta": 109.47}, "sites": [["Y", "2a", 0, 0, 0], ["Y", "4g", 0, 0.335, 0], ["Y", "4h", 0, 0.1669, 0.5], ["Sc", "2d", 0, 0.5, 0.5], ["N", "4i", 0.2568, 0, 0.7452], ["N", "8j", 0.2443, 0.3375, 0.7455]], "relaxed_in": "r²SCAN", "starting_structure": "a calculated one from the Alexandria database"}, "values": {"band_gap_eV": 1.07, "gap_type": "indirect", "valence_top_at": "Γ", "conduction_bottom_at": "zone-boundary point k = (0, 1, 0)", "least_direct_gap_eV": 1.58, "least_direct_gap_at": "zone-boundary point k = (0.5, 0.5, −0.5)", "band_gap_with_spin_orbit_eV": 1.05}, "ground_state": {"method": "r²SCAN", "program": "dft", "energy_above_hull_meV_per_atom": 35, "band_gap_eV": 0.54, "magnetic_order": "none"}, "notes_on_the_results": {"notes": ["The gap with spin–orbit coupling is HSE06's, less the 0.02 eV that the coupling takes from the gap in r²SCAN on this structure."]}, "run_times": {"this_property": ["HSE06 single point with band energies (12 atoms, 100 k-points, bands at 5 k-points): 2.5 min on 16 vCPUs (Intel Xeon).", "r²SCAN+SOC single point with band energies (12 atoms, 100 k-points, with a search for the band edges): 2.1 min on 16 vCPUs (Intel Xeon).", "Together these used 74 vCPU-minutes.", "Of these, the runs added for a study of the band edges with spin–orbit coupling used 33 vCPU-minutes."]}}